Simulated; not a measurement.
{"what": "Decomposition of WCl4 in the gas", "formula": "WCl4", "about": "The first step by which one uncharged molecule falls into two, in the gas, which competes with atomic layer deposition. Routes of several steps, chains of radicals, reactions between molecules and those on surfaces weren't searched, and any of them can be far faster. The molecule is a precursor, a co-reactant or a possible by-product of a cycle that deposits a conductor, and may never have been made. Formulas show which atoms are joined, and no multiple bonds.", "method": {"program": "The DFT code, in Gaussian basis sets, with all electrons and scalar relativity (X2C), but for the values that are marked as in plane waves.", "search": "The learned potential OrbMol-v2 searched each species' shapes, conformers and spins. It also ranked the breaking of every bond outside a ring, and the usual eliminations, in which an atom or group moves through a ring of up to six to another that then leaves. It sought the saddles of up to six with low products. DFT followed the loss of each ligand from a metal, and what the potential found likeliest of the rest. Retro-ene steps, those that break two bonds of a ring, and most within one alkyl group weren't searched.", "structures": "The lowest few forms of each low spin, and the saddles, were relaxed in PBE0-D3(BJ), which also gave the harmonic vibrations. That used x2c-TZVPPall on C and H, and the energies' basis on other atoms.", "energies": "Single points on those structures, each with a search for lower electronic states, in x2c-TZVPPall (quadruple zeta from K on) with added diffuse functions, and with no counterpoise correction. Open shells are unrestricted, and so is a singlet where that lowers it. Each species has the spin that is lowest in ωB97M-V, which is the main method, and a saddle has the molecule's. ωB97M(2) is a double hybrid, which can fail badly for a partly filled d shell.", "CCSD(T)": "On restricted Hartree–Fock orbitals, in x2c-TZVPPall, plus MP2's change on going to x2c-QZVPPall with added diffuse functions. Hf to Hg instead have cc-pwCVTZ-PP and cc-pwCVQZ-PP, with core potentials. The valence is correlated, with any shells just under it. It isn't extrapolated to a complete basis.", "plane_waves": "Four functionals that are used on metals' surfaces are shown for comparison, and enter no rate. They are PAW single points on the same structures and spins, with 10 Å or more between periodic images, and cutoffs centred on 510 or 570 eV. RPBE has no dispersion, and optB88-vdW is close kin to rev-vdW-DF2, so their agreement shows little.", "thermal_terms": "An ideal gas of rigid rotors with unscaled harmonic vibrations, in one conformer. The entropy of modes under about 100 cm⁻¹ is damped by Grimme's formula. All the methods share these terms, and the spin–orbit shift.", "charges_and_bond_orders": "Intrinsic charges come from the DFT code's own form of intrinsic atomic orbitals, and bond orders are Wiberg–Mayer indices in similar orbitals.", "rates": "A channel with a saddle has transition-state theory's rate, with no tunnelling. One without is a rough ceiling, as no path was calculated: the equilibrium constant, times the rate at which its products would rejoin at every collision of hard spheres 5 Å across. That ceiling and kT/h cap every channel. A barrier to rejoining, a change of spin or the need to line up can make the real rate lower by powers of ten. Each is then slowed to 100 Pa of N2 by Lindemann and Hinshelwood's formula, with strong collisions and harmonic states. They're forward rates alone, and an error of 10 kJ/mol changes one 8-fold at 300 °C. The shared entropies' error can be tenfold too, and isn't in the spread."}, "check_against_measurements": "On 30 measured transition metals' bond enthalpies (nearly all to F, Cl or methyl, and none of them to Zr or Hf), ωB97M-V is off by a mean of 18 kJ/mol (4.8%), and passes the marks that were set beforehand. Against 5 measured rates of silanes' and aluminium alkyls' eliminations at high pressure, the rates were off by a mean factor of 18.1 in ωB97M-V, 19.8 in PBE0-D3(BJ) and 86.0 in r²SCAN-D4. As free-energy barriers, in ωB97M-V, 8 differences between them of over 0.2 eV (0.68 on average) were 29% off, and 100% had the right sign. So ωB97M-V missed our pass mark (tenfold, with differences under 50% off and 85% right in sign). No transition metal's rate was checked, nor the slowing at low pressure.", "searched": {"starts_of_the_molecule": 26, "channels_ranked_by_the_learned_potential": 2, "saddles_sought": 0, "saddles_that_it_found": 0}, "channels": [{"reaction": "WCl4 → WCl3 + Cl", "how": "a ligand leaves the metal", "products_less_the_molecule": {"enthalpy_at_298_K_kJ_per_mol": {"ωB97M-V": 363.6, "PBE0-D3(BJ)": 368.5, "r²SCAN-D4": 385.8, "ωB97M(2)": 368.0, "CCSD(T)": 357.4}, "agreement": "They agree on its sign, and span 28 kJ/mol, or 8% of ωB97M-V's.", "the_same_in_plane_waves": {"rev-vdW-DF2": 387.3, "r²SCAN+rVV10": 387.9, "optB88-vdW": 382.9, "RPBE": 352.8}, "spin–orbit_shift_within_those_kJ_per_mol (self-consistent two-component PBE0's)": -3.1, "PBE0-D3(BJ)_entropy_at_298_K_and_1_bar_J_per_mol_K": 136}, "ceiling_on_the_forward_rate_at_300_°C": {"log10_per_s_in_100_Pa_of_N2": {"ωB97M-V": -16.7, "PBE0-D3(BJ)": -17.1, "r²SCAN-D4": -18.6, "ωB97M(2)": -17.1, "CCSD(T)": -16.2}, "in_ωB97M-V": {"at_high_pressure": {"log10_per_s": -16.1, "Arrhenius_energy_kJ_per_mol": 364, "log10_of_the_prefactor_per_s": 17.2}, "log10_of_the_share_of_10_Pa_of_this_reactant_that_this_step_alone_would_split_at_equilibrium": -10.9}}}], "these_channels_together": {"conditions": "10 Pa of the vapour in 100 Pa of N2. In ωB97M-V at 300 °C the fastest is WCl4 → WCl3 + Cl, which has only a ceiling. It's for single molecules, with no oligomer counted.", "fastest_of_them_at_300_°C": "the same in every method", "log10_of_the_ceiling_on_the_forward_rate_per_s": {"100 °C": {"ωB97M-V": -33.9, "PBE0-D3(BJ)": -34.6, "r²SCAN-D4": -37.0, "ωB97M(2)": -34.6, "CCSD(T)": -33.1}, "200 °C": {"ωB97M-V": -23.4, "PBE0-D3(BJ)": -23.9, "r²SCAN-D4": -25.7, "ωB97M(2)": -23.9, "CCSD(T)": -22.7}, "300 °C": {"ωB97M-V": -16.7, "PBE0-D3(BJ)": -17.1, "r²SCAN-D4": -18.6, "ωB97M(2)": -17.1, "CCSD(T)": -16.2}, "400 °C": {"ωB97M-V": -12.2, "PBE0-D3(BJ)": -12.5, "r²SCAN-D4": -13.7, "ωB97M(2)": -12.5, "CCSD(T)": -11.8}}, "spread_across_methods_in_powers_of_ten": {"100 °C": 3.9, "200 °C": 3.0, "300 °C": 2.4, "400 °C": 2.0}, "°C_at_which_the_ceiling_on_the_forward_rate_reaches_0.01_per_s": {"ωB97M-V": "over 800", "PBE0-D3(BJ)": "over 800", "r²SCAN-D4": "over 800", "ωB97M(2)": "over 800", "CCSD(T)": "over 800"}, "°C_at_which_WCl4 → WCl3 + Cl_alone_would_split_1%_of_10_Pa_of_its_reactant_at_equilibrium": {"ωB97M-V": "over 800", "PBE0-D3(BJ)": "over 800", "r²SCAN-D4": "over 800", "ωB97M(2)": "over 800", "CCSD(T)": "over 800"}}, "species": [{"species": "WCl4", "spin_in_ωB97M-V": "triplet", "spins_relaxed_in_DFT": ["singlet", "triplet"], "other_low_spins'_electronic_energies_over_it_kJ_per_mol": {"broken-symmetry singlet": {"ωB97M-V": 29.9, "PBE0-D3(BJ)": 31.6, "r²SCAN-D4": 35.5, "ωB97M(2)": 29.0}}, "in_PBE0-D3(BJ)": {"ligands": [{"ligand": "Cl", "count": 4, "distances_Å": {"W–Cl": [2.237]}, "summed_bond_order": 1.03, "intrinsic_charge_e": -0.28}], "centre's_charge_e": {"intrinsic": 1.14, "Bader": 1.99}, "dipole_moment_D": 0.0, "highest_filled_level_eV": -6.56, "orbital_gap_eV": 3.63, "zero_point_energy_kJ_per_mol": 12.4, "entropy_at_298_K_J_per_mol_K": 379, "atoms_Å": "W 0.000 0.000 0.000; Cl 0.819 -1.750 -1.126; Cl -2.133 0.327 -0.588; Cl 0.118 -0.405 2.197; Cl 1.196 1.828 -0.482"}}, {"species": "WCl3", "spin_in_ωB97M-V": "quartet", "spins_relaxed_in_DFT": ["doublet", "quartet"], "other_low_spins'_electronic_energies_over_it_kJ_per_mol": {"broken-symmetry doublet": {"ωB97M-V": 47.3, "PBE0-D3(BJ)": 56.1, "r²SCAN-D4": 40.6, "ωB97M(2)": 50.1}}, "in_PBE0-D3(BJ)": {"ligands": [{"ligand": "Cl", "count": 3, "distances_Å": {"W–Cl": [2.238]}, "summed_bond_order": 1.0, "intrinsic_charge_e": -0.32}], "centre's_charge_e": {"intrinsic": 0.95, "Bader": 1.61}, "atoms_Å": "W 0.000 0.000 0.000; Cl 0.427 1.084 1.910; Cl -1.957 0.301 -1.043; Cl 1.529 -1.385 -0.867"}}, {"species": "Cl", "spin_in_ωB97M-V": "doublet"}], "relaxed_again_in_plane_waves": {"method": "From the same search, relaxed in rev-vdW-DF2 with the spin held, and with vibrations by finite differences. Its entropy is harmonic, at 1 bar, with softer modes raised to 50 cm⁻¹.", "species": [{"species": "WCl4", "in_rev-vdW-DF2": {"spin": "triplet", "entropy_at_298_K_J_per_mol_K": 393, "wavenumbers_cm⁻¹_(imaginary_as_negative)": "71 71 85 85 85 389 397 398 398"}, "other_low_spins'_electronic_energies_over_it_kJ_per_mol": {"singlet": {"rev-vdW-DF2": 25.6, "r²SCAN+rVV10": 37.2, "optB88-vdW": 25.7, "RPBE": 29.1}}, "the_singlet_was_relaxed_as_a_closed_shell_and_its_energy_has_opposed_spins_in": ["rev-vdW-DF2", "r²SCAN+rVV10", "optB88-vdW", "RPBE"]}]}, "run_times": ["search over shapes, conformers and spins, with the learned potential OrbMol-v2, 2 runs (4 to 5 atoms): 23 to 24 s each on 4 vCPUs (Intel Xeon).", "rev-vdW-DF2 relaxations and vibrations in plane waves, in the DFT code (5 atoms): 1,886 s on 8 vCPUs (AMD EPYC).", "single points in four functionals in plane waves, in the DFT code, 6 runs (1 to 5 atoms): 76 to 973 s each on 8 vCPUs (AMD EPYC, Intel Xeon).", "PBE0-D3(BJ) relaxations and vibrations, in the DFT code, 3 runs (1 to 5 atoms): 5 to 3,654 s each on 4 vCPUs (AMD EPYC).", "single points in four functionals, with PBE0's charges and bond orders, in the DFT code, 5 runs (1 to 5 atoms): 4 to 421 s each on 4 vCPUs (AMD EPYC).", "survey of the ways to fall apart, with the learned potential OrbMol-v2 (5 atoms): 39 s on 4 vCPUs (Intel Xeon).", "PBE0 single points without and with spin–orbit coupling, in the DFT code, 3 runs (2 to 5 atoms): 3 to 143 s each on 4 vCPUs (AMD EPYC).", "CCSD(T) in a triple-zeta basis, and MP2 in a quadruple-zeta one, in the DFT code (5 atoms): 187 s on 16 vCPUs (AMD EPYC).", "CCSD(T) in a triple-zeta basis, and MP2 in a quadruple-zeta one, in the DFT code (4 atoms): 230 s on 8 vCPUs (AMD EPYC).", "CCSD(T) in a triple-zeta basis, and MP2 in a quadruple-zeta one, in the DFT code (1 atoms): 3 s on 4 vCPUs (AMD EPYC)."]}